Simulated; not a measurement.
{"formula": "Rb3CaZn2F9", "space_group": "P-3m1", "property": "effective masses", "method": {"name": "r²SCAN without spin–orbit coupling or phonons, as the bare bands' conductivity masses, averaged over each edge's carriers at 300 K", "program": "The DFT code and BoltzTraP2 26.3.1", "known_error": "We have no test on bands as narrow as its holes', whose masses depend strongly on the functional, and whose real carriers often hop as small polarons, while in our tests the electrons' masses of 12 semiconductors were 8% off HSE06's."}, "notes": ["A carrier's mass is the harmonic mean over directions.", "The distance to the next band is the least at one k-point, among the states within 0.1 eV of the edge.", "The remaining notes are on the crystal's structure and ground state.", "The gap of a halide in r²SCAN is typically 25 to 35% too narrow, by our tests."], "values": {"electron_mass_mₑ": 0.52, "electron_masses_by_direction_mₑ": {"in the ab plane": 0.5, "along c": 0.58}, "electron_density_of_states_mass_mₑ": 0.52, "effective_density_of_conduction_states_at_300_K_per_cm3": 9.3e+18, "conduction_bottom_at": "Γ", "distance_to_the_next_conduction_band_eV": 2.84, "hole_mass_mₑ": 3.6, "hole_masses_by_direction_mₑ": {"in the ab plane": 3.4, "along c": 4.2}, "hole_density_of_states_mass_mₑ": 14, "effective_density_of_valence_states_at_300_K_per_cm3": 1.4e+21, "valence_top_at": "L", "distance_to_the_next_valence_band_eV": 0.0}, "structure": {"cell": {"a": 5.953, "c": 7.316}, "sites": [["Rb", "1a", 0, 0, 0], ["Rb", "2d", "1/3", "2/3", 0.3269], ["Ca", "1b", 0, 0, 0.5], ["Zn", "2d", "1/3", "2/3", 0.8418], ["F", "3e", 0.5, 0, 0], ["F", "6i", 0.1744, 0.8256, 0.679]], "relaxed_in": "r²SCAN", "starting_structure": "a calculated one from the Alexandria database"}, "ground_state": {"method": "r²SCAN", "program": "dft", "energy_above_hull_meV_per_atom": 2, "magnetic_order": "none"}, "notes_on_the_results": {"notes": ["The valence band comes within 0.02 eV of its top at Γ too."]}, "run_times": {"this_property": ["r²SCAN single point with band energies, 2 runs (15 atoms, 4×4×4 k-mesh): 18 s (bands at 20 k-points) and 28 s (bands at 38 k-points) on 4 vCPUs (Intel Xeon).", "r²SCAN single point with band energies, 4 runs (15 atoms, 4×4×4 k-mesh): from 10 s (bands at 257 k-points) to 25 s (bands at 320 k-points) on 16 vCPUs (Intel Xeon), summing to 65 s.", "BoltzTraP2, band interpolation and Boltzmann transport (15 atoms, 3 bands, 507 irreducible k-points): 14 s on 4 vCPUs (AMD EPYC).", "Together these used 21 vCPU-minutes."]}}